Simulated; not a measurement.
{"formula": "NaTlIrF6", "space_group": "P-31c", "property": "orbital make-up of the electronic states", "method": {"name": "r²SCAN, with Löwdin's projections of the states", "program": "our DFT code", "known_error": "In our tests on 61 crystals, our DFT code and VASP agreed within 0.05 eV on a centre and 1 point on a share nine times in ten, but another choice of orbitals often changes a share by 10 to 60% of itself, and typically moves a centre by 0.1 eV, or by 0.3 for an early metal's d and 0.7 for a metal's p."}, "notes": ["Our DFT code projects the states on free atoms' orbitals, made orthogonal by Löwdin's method, and our own script averages over energy, so counts and shares are approximate.", "The values leave out spin–orbit coupling.", "The remaining notes are on the crystal's structure and ground state.", "The magnetic orders were compared without spin–orbit coupling, which is strong on Ir, and can change which is lowest.", "r²SCAN can choose the wrong magnetic order, or give one to a crystal that really has none."], "caution": "The crystal's structure or ground state is in some doubt; see the notes after the results.", "values": {"filled_shells": null, "shares_of_the_band_edges_percent": null}, "structure": {"cell": {"a": 5.704, "c": 11.625}, "sites": [["Na", "2c", "1/3", "2/3", 0.25], ["Tl", "2b", 0, 0, 0], ["Ir", "2d", "2/3", "1/3", 0.25], ["F", "12i", 0.0471, 0.3889, 0.6554]], "relaxed_in": "r²SCAN", "starting_structure": "a calculated one from the Alexandria database"}, "ground_state": {"method": "r²SCAN", "program": "our DFT code", "energy_above_hull_meV_per_atom": 29, "magnetic_order": "ferromagnetic", "kind_of_order_is_decided_in_this_method": false}, "notes_on_the_results": {"notes": ["A run for this analysis departs from the ground state's: the bands overlap by at least 0.03 eV where they had a gap of 0.43, though this report still divides filled states from empty ones at the valence-band top. So one of the two isn't converged, or they are in different states. For that reason its figures, which follow, don't count as the crystal's values. Filled states per atom, of the shells that this analysis covers, with their centre, and in brackets their mean energies around the 10% and the 90% mark: Tl 6s, 1.9 electrons at −2.97 eV (−6.05 to −2.05); Tl 6p, 0.3 electrons at −4.79 eV (−7.01 to −1.17); Ir 5d, 6.5 electrons at −3.24 eV (−7.11 to −0.05); F 2p, 5.6 electrons at −4.73 eV (−6.75 to −3.03). Energies are from the valence-band top, and states are counted down to −12 eV, or −17 for Tl 6s. A shell may have gaps between its marks, and a little weight in a distant band can pull either one far out.", "A run for this analysis departs from the ground state's: the bands overlap by at least 0.03 eV where they had a gap of 0.43, though this report still divides filled states from empty ones at the valence-band top. So one of the two isn't converged, or they are in different states. For that reason its figures, which follow, don't count as the crystal's values. States within 0.3 eV of the valence-band top: 69% Ir 5d, 28% F 2p and 1% Tl 6p. The highest filled state itself is 69% Ir 5d and 29% F 2p. States within 0.3 eV of the conduction-band bottom: 67% Ir 5d, 30% F 2p and 1% Tl 6s. The lowest empty state itself is 69% Ir 5d and 30% F 2p. The analysis covers only Tl 6s, Tl 6p, Ir 5d and F 2p, so any other shell, such as the s of Na and Ir, counts among the other orbitals, however large its part. The other spin's edge lies 0.25 eV below the top and 2.52 eV above the bottom. The top and the bottom have the same spin.", "The remaining notes are on the crystal's structure and ground state.", "The magnetic order is undecided, since the lowest states are too close to rank with confidence.", "The gap depends on the order: in r²SCAN and on the same k-points, another state, with opposed spins and no net moment, has a gap that is 0.08 eV wider.", "Without a U, the gap in r²SCAN of a compound with moments on an open d shell can be several times too narrow.", "Spin–orbit coupling takes the ground state's largest spin moment from 0.53 to 0.32 μB."]}, "run_times": {"this_property": ["Our DFT code, r²SCAN single point with density of states, 2 runs (18 atoms, 605-point k-mesh for the density of states, spin-polarised): 28 s (108 k-points) and 61 s (324 k-points) on 16 vCPUs."]}}